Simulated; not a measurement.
{"formula": "Ba2Pd6AsP", "space_group": "R-3m", "property": "orbital make-up of the electronic states", "method": {"name": "r²SCAN, with Löwdin's projections of the states", "program": "our DFT code", "known_error": "In our tests on 61 crystals, our DFT code and VASP agreed within 0.05 eV on a centre and 1 point on a share nine times in ten, but another choice of orbitals often changes a share by 10 to 60% of itself, and typically moves a centre by 0.1 eV, or by 0.3 for an early metal's d and 0.7 for a metal's p."}, "notes": ["Our DFT code projects the states on free atoms' orbitals, made orthogonal by Löwdin's method, and our own script averages over energy, so counts and shares are approximate.", "A shell's centre is the mean energy of the middle 80% of its filled states, over all its element's atoms, and its marks are the means around their 10% and 90% points. Its count includes its share of the bonds, so a formally empty shell has one too.", "Energies are from the Fermi level, and states are counted down to −12 eV, or −17 for Ba 5p, As 4s, As 4p and P 3p. A shell may have gaps between its marks, so its centre is a mean and needn't be a level. Weight in a distant band can pull a mark far out, and the centre too.", "Densities of states are of both spins, and are converged to about 5%, except beside narrow peaks and in dips. Those at the Fermi level are averaged over about 0.1 eV, so beside a steep edge they take in its tail.", "The rest of the states lies in shells that aren't named, such as most elements' outer s, or in no orbital, as between the atoms. Most metals' empty p shells aren't projected on, so their neighbours' counts and shares take in part of that weight.", "The empty d shell of Ba is projected on for the shares, and not for the counts.", "The d shell of Ba is wide enough to take in part of the neighbours' states, so its weight at the Fermi level can be too high.", "These states are calculated without spin–orbit coupling, which would split Ba 5p."], "values": {"filled_shells": {"Ba 5p": {"electrons_per_atom": 6.0, "centre_eV": -13.65, "lower_mark_eV": -13.9, "upper_mark_eV": -13.2}, "Pd 4d": {"electrons_per_atom": 9.4, "centre_eV": -2.88, "lower_mark_eV": -4.7, "upper_mark_eV": -1.5}, "As 4s": {"electrons_per_atom": 1.6, "centre_eV": -11.91, "lower_mark_eV": -12.4, "upper_mark_eV": -8.7}, "As 4p": {"electrons_per_atom": 3.9, "centre_eV": -3.74, "lower_mark_eV": -6.1, "upper_mark_eV": -0.5}, "P 3p": {"electrons_per_atom": 3.8, "centre_eV": -4.42, "lower_mark_eV": -6.5, "upper_mark_eV": -0.7}}, "states_at_the_fermi_level_per_eV_per_atom": 0.5, "mean_states_per_eV_per_atom_in_ranges_from_the_fermi_level": {"−1.5 to 0 eV": 0.43, "−0.3 to 0 eV": 0.5, "0 to 0.3 eV": 0.3, "0 to 1.5 eV": 0.3}, "shares_at_the_fermi_level_percent": {"Pd 4d": 47, "As 4p": 18, "Ba 5d": 12, "P 3p": 8, "As 4s": 1, "the rest": 14}, "states_at_the_fermi_level_per_eV_per_atom_of_its_element": {"Ba 5d": 0.31, "Pd 4d": 0.39, "As 4s": 0.028, "As 4p": 0.91, "P 3p": 0.39}}, "structure": {"cell": {"a": 6.54, "c": 17.012}, "sites": [["Ba", "6c", 0, 0, 0.2828], ["Pd", "18h", 0.1442, 0.8558, 0.1115], ["As", "3a", 0, 0, 0], ["P", "3b", 0, 0, 0.5]], "relaxed_in": "r²SCAN", "starting_structure": "a calculated one from the Alexandria database"}, "ground_state": {"method": "r²SCAN", "program": "our DFT code", "energy_above_hull_meV_per_atom": 28, "magnetic_order": "none"}, "notes_on_the_results": {"notes": ["Within 1.5 eV of the Fermi level the density of states, per eV and atom and averaged over about 0.1 eV, is highest (0.76) at −0.55 eV. It stays above half of that from −0.78 to +0.08 eV. Within 1.5 eV of the Fermi level it is lowest (0.19) at +0.25 eV."]}, "run_times": {"this_property": ["Our DFT code, r²SCAN single point with density of states, 2 runs (10 atoms, 7×7×7 k-mesh, 12×12×12 k-mesh for the density of states): 22 to 26 s each on 16 vCPUs (AMD EPYC).", "Of these, the runs added for the analysis of the shells (methods run: r²SCAN) used 6.9 vCPU-minutes.", "Of these, the runs added for the analysis of the Fermi level (methods run: r²SCAN) used 5.9 vCPU-minutes.", "A calculation may also rest on runs that weren't added for it."]}}